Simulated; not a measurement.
{"step": "CH3C(C)CHCCH3* + O* → CH3C(C)CHCCH2* + OH*", "face": "Ru(0001)", "about": "Part of a network of reactions for the thermal atomic layer deposition of Ru on itself. The slab was cut from the crystal at rev-vdW-DF2's lattice (a = 2.711, c = 4.276 Å), and is 6.4 Å thick, with its lowest 50% of atoms held. In rev-vdW-DF2's tests of this slab with Cl, CO and an adatom, a finer k-mesh than the energies' moved an energy of adsorption by up to 0.01 eV (0.5%), a wider cell (where the site was the same) by 0.01 eV (0.6%), and more held layers by 0.07 eV (3.3%), where the percentages are of those energies' mean size.", "method": "Plane-wave PAW DFT in our DFT code. rev-vdW-DF2 made the structures and vibrations, from starts that learned potentials proposed, and r²SCAN+rVV10, optB88-vdW and RPBE are single points on those structures. optB88-vdW is close kin to rev-vdW-DF2, so their agreement shows little, and RPBE has no dispersion, so it binds large fragments too weakly. A star marks what is adsorbed. Each fragment is alone in its cell on a clean face, where a film that grows is crowded and rough. Energies are electronic, with no zero-point energy unless they say so. The slab is Ru64, with its lowest 32 atoms held, in a cell of 1.02 nm² by 25 Å, with a dipole correction. Its k-mesh is 2×2 shifted for structures and 3×3 shifted for energies, which are extrapolated from a Gaussian smearing of 0.2 eV. Each energy had a search for lower electronic states. rev-vdW-DF2's also tested for a magnet, and the other methods have spin only where it found one. Wavenumbers are with the slab held still, so by the reduced mass the stretch of a bond to one of its atoms is too low, by up to about half where that atom is much the lighter. Reactants and products are each at their lowest found, and apart, from runs that aren't among those timed here. Atoms count as bonded within 1.22 times the sum of their covalent radii plus 0.1 Å, and hollows of different stacking aren't told apart.", "search": "The learned potential PET-MAD began 18 scans and 40 guesses with the bonds half made, and refined the lowest, which it also tried at 24 other places. Another learned potential climbed from 32 copies of the lowest tops. DFT tried 2 of the lowest paths, and a lower one may exist. Moves between sites and conformers are taken to be faster than the step. One calculator jumped between all these structures, which is the likely cause of any warning on its trajectory's energy.", "known_errors": ["Against 15 barriers of small molecules on Ru, Rh, Ir and NiAl, derived from measurements (three are those of functionals that match molecular beams, one of them RPBE), the mean absolute error was 0.41 eV (46% of the mean size) in rev-vdW-DF2, 0.50 (55%) in r²SCAN+rVV10, 0.35 (39%) in optB88-vdW and 0.16 (18%) in RPBE. On average rev-vdW-DF2 put the 7 from the gas 0.56 eV (77%) too low, the 5 splittings on the surface 0.29 eV (31%) too low and the 3 recombinations 0.28 eV (22%) too high. In rev-vdW-DF2, 29 differences between them of over 0.2 eV (0.87 on average) were 58% off, and 86% had the right sign. So rev-vdW-DF2 missed our pass mark (0.2 eV and 25%, with differences under 50% off and 85% right in sign). RPBE met it. Trends between faces are barely tested. No measured case had a halogen, a precursor or a large ligand, or was on Mo or a silicide.", "A random 162 steps were searched again on PET-MAD alone, about three times as hard and from another seed. In rev-vdW-DF2 its top was over 0.1 eV lower (about 14% of a typical barrier) in 24, and that much higher in 11. Only 10 of the lower ones were converged saddles that lead to the products, and those were at most 0.5 eV lower.", "As a test of the program alone, VASP made r²SCAN+rVV10 single points on the same structures for 1099 steps of smaller fragments without spin. Its barriers differed from our DFT code's by a mean 0.004 eV (0.6% of their mean size), and by at most 0.03."], "outcome": "The top is a saddle that was converged on DFT's forces, with a negative curvature along its mode. DFT relaxations from its two sides gave the structures before and after it. Those could stop at 0.05 eV/Å, so either may be a shelf and no true minimum.", "top_above_the_reactants_eV": {"rev-vdW-DF2": 1.4, "r²SCAN+rVV10": 1.55, "optB88-vdW": 1.45, "RPBE": 1.44, "range": "0.15 eV, 10% of their mean size (0.15 eV without RPBE)"}, "reaction_energy_eV": {"rev-vdW-DF2": 0.45, "r²SCAN+rVV10": 0.51, "optB88-vdW": 0.47, "RPBE": 0.47, "range": "0.06 eV, 13% of their mean size (0.06 eV without RPBE)", "signs": "agree"}, "rates": {"about": "By transition-state theory, at kT/h over the highest in free energy of the top and the two sides, with no tunnelling, diffusion or count of equivalent paths. Where two fragments meet, a constant is per site, and is to be multiplied by both coverages. The adsorbate's atoms vibrate harmonically on a rigid slab, with imaginary modes and those under 50 cm⁻¹ raised to that, which understates the entropy of what is loosely bound.", "°C": [200, 300, 400], "forward": {"rev-vdW-DF2_zero_point_change_to_the_top_eV": -0.15, "rev-vdW-DF2_prefactor_over_the_top_at_300_°C_per_s": "7.7e+12", "log10_rate_constant_per_s": {"rev-vdW-DF2": [-0.5, 1.9, 3.6], "r²SCAN+rVV10": [-2.1, 0.6, 2.5], "optB88-vdW": [-1.0, 1.5, 3.2], "RPBE": [-0.9, 1.6, 3.3], "range": [1.6, 1.3, 1.1], "range_without_RPBE": [1.6, 1.3, 1.1]}}, "backward": {"rev-vdW-DF2_zero_point_change_to_the_top_eV": -0.12, "rev-vdW-DF2_prefactor_over_the_top_at_300_°C_per_s": "3.6e+12", "log10_rate_constant_per_s": {"rev-vdW-DF2": [3.7, 5.3, 6.4], "r²SCAN+rVV10": [2.8, 4.5, 5.7], "optB88-vdW": [3.5, 5.1, 6.2], "RPBE": [3.5, 5.1, 6.2], "range": [0.9, 0.8, 0.7], "range_without_RPBE": [0.9, 0.8, 0.7]}}}, "in_rev-vdW-DF2": {"apart": {"CH3C(C)CHCCH3*": "C to 3 Ru (×2); C to 1 Ru (×3); H to 1 Ru", "O*": "O to 3 Ru", "CH3C(C)CHCCH2*": "C to 3 Ru (×2); C to 1 Ru (×3)", "OH*": "O to 3 Ru"}, "along_the_path": {"before": {"eV_against_the_top_on_the_structures_mesh": -1.03, "parting_C10–H13_Å": 1.14, "forming_H13–O14_Å": 2.91, "bonded": "C to 3 Ru (×2); C to 1 Ru (×3); H to 1 Ru; O to 3 Ru"}, "top": {"eV_against_the_top_on_the_structures_mesh": 0.0, "parting_C10–H13_Å": 1.41, "forming_H13–O14_Å": 1.32, "bonded": "C to 3 Ru (×2); C to 1 Ru (×3); O to 2 Ru"}, "after": {"eV_against_the_top_on_the_structures_mesh": -0.86, "parting_C10–H13_Å": 3.46, "forming_H13–O14_Å": 0.97, "bonded": "C to 3 Ru (×2); C to 1 Ru (×3); O to 3 Ru"}}, "at_the_top": {"bonds_to_the_slab_Å": {"C1–Ru(s)": [1.97, 2.04, 2.09], "C2–Ru(s)": [2.23], "C7–Ru(s)": [2.33], "C9–Ru(s)": [2.08, 2.26, 2.38], "C10–Ru(s)": [2.28], "O14–Ru(s)": [2.02, 2.03]}, "own_bonds_Å": {"C1–C2": 1.44, "C2–C3": 1.5, "C2–C7": 1.47, "C7–C9": 1.44, "C9–C10": 1.48}, "bader_charge_e": -1.54, "bader_charges_e": {"C1": -0.49, "C2": -0.06, "C3": 0.04, "C7": -0.1, "C9": -0.28, "C10": -0.26, "O14": -0.92}, "work_function_eV": {"clean": 5.3, "with_it": 4.61}, "d_band_centre_of_the_bonded_atoms_when_clean_eV": -1.46, "largest_move_of_a_slab_atom_Å": 0.15, "wavenumbers_cm-1": "1504i 114 132 148 204 211 267 303 316 352 358 405 450 472 493 542 567 593 600 815 862 904 949 968 1000 1043 1127 1178 1208 1261 1315 1349 1355 1384 1418 1427 2900 2913 2979 3002 3015 3023", "structure_Å": "C1 0.00 0.00 1.29; C2 0.42 1.08 2.13; C3 -0.44 1.74 3.18; H4 -0.24 1.28 4.17; H5 -1.50 1.63 2.95; H6 -0.21 2.82 3.26; C7 1.88 1.14 2.21; H8 2.35 1.75 3.01; C9 2.57 0.00 1.67; C10 3.82 -0.53 2.28; H11 3.75 -1.57 2.63; H12 4.16 0.13 3.10; H13 5.09 -0.20 1.77; O14 6.22 0.44 1.53; Ru(s) -1.35 -0.79 0.09; Ru(s) 1.45 -0.83 0.13; Ru(s) 0.05 1.65 0.00; Ru(s) 2.73 1.62 0.10; Ru(s) 4.10 -0.78 0.02; Ru(s) 6.90 -0.77 0.06; Ru(s) 5.51 1.64 0.05"}}, "run_times": ["a search for a fragment's poses with the learned potential PET-MAD (77 atoms): 247 s on 16 vCPUs (AMD EPYC).", "a search for a step's saddles with the learned potential PET-MAD (78 atoms): 1,346 s on 16 vCPUs (AMD EPYC).", "rev-vdW-DF2 search for a saddle and its ends in our DFT code, with the learned potential PET-MAD choosing the steps (78 atoms): 799 s on 16 vCPUs (AMD EPYC).", "rev-vdW-DF2 relaxation of a slab in our DFT code (64 atoms): 29 s on 16 vCPUs (AMD EPYC).", "rev-vdW-DF2 single point on a slab in our DFT code, with a search for lower electronic states, 3 runs (64 to 78 atoms): 18 to 319 s each on 16 vCPUs (AMD EPYC).", "r²SCAN+rVV10 single point on a slab in our DFT code, with a search for lower electronic states, 2 runs (64 to 78 atoms): 115 to 261 s each on 16 vCPUs (AMD EPYC).", "optB88-vdW single point on a slab in our DFT code, with a search for lower electronic states, 2 runs (64 to 78 atoms): 35 to 71 s each on 16 vCPUs (AMD EPYC).", "RPBE single point on a slab in our DFT code, with a search for lower electronic states, 2 runs (64 to 78 atoms): 31 to 60 s each on 16 vCPUs (AMD EPYC).", "searches for saddles and their ends with a learned potential, and not DFT (78 atoms): 8 s on one shared H100.", "rev-vdW-DF2 force constants of an adsorbate by finite differences in our DFT code, 3 runs (78 atoms): 478 to 657 s each on 16 vCPUs (AMD EPYC)."]}